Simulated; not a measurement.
{"formula": "BaPd4O8", "space_group": "R-3m", "property": "band gap and magnetic moments under pressure", "method": {"name": "r²SCAN, from cells of slightly less and more volume with the shape and atoms relaxed, at 0 K", "program": "dft", "known_error": "In our tests of r²SCAN on nine mostly stiff crystals without moments, the gap's dE/d ln V was on average 1.0 eV from the measured one and its dE/dP 7 meV per GPa, though a soft crystal's error per GPa can be many times that, and those tests say nothing of a magnet's slopes."}, "notes": ["The remaining notes are on the crystal's structure and ground state.", "r²SCAN can choose the wrong magnetic order, or give one to a crystal that really has none."], "caution": "The crystal's structure or ground state is in some doubt; see the notes after the results.", "values": {"gap_slope_with_pressure_meV_per_GPa": -20.0, "gap_slope_with_log_volume_eV": 1.52, "least_direct_gap_slope_with_log_volume_eV": 1.46, "log_moment_slope_with_log_volume": 0.12, "hydrostatic_bulk_modulus_GPa": 76.1}, "structure": {"cell": {"a": 6.203, "c": 19.089}, "sites": [["Ba", "3a", 0, 0, 0], ["Pd", "3b", 0, 0, 0.5], ["Pd", "9d", 0.5, 0, 0.5], ["O", "6c", 0, 0, 0.2181], ["O", "18h", 0.1544, 0.8456, 0.1121]], "relaxed_in": "r²SCAN", "starting_structure": "a calculated one from the Alexandria database"}, "ground_state": {"method": "r²SCAN", "program": "dft", "energy_above_hull_meV_per_atom": 83, "band_gap_eV": 0.17, "magnetic_order": "antiferromagnetic"}, "notes_on_the_results": {"notes": ["With 1% less and more volume (steps of 0.01 in ln V), and the shape and atoms relaxed, in the same magnetic order, the pressure changes by +0.78 and −0.74 GPa, which is a bulk modulus of 76.1 GPa. Each 1% of volume changes a by 0.20% and c by 0.60%.", "The r²SCAN gap changes by −16 meV when squeezed and by +15 meV when stretched, so dE/d ln V is 1.52 eV and dE/dP is −20.0 meV per GPa.", "The least direct gap changes by −15 meV when squeezed and by +14 meV when stretched, so its dE/d ln V is 1.46 eV and its dE/dP is −19.2 meV per GPa.", "The integral of the spin density's size, which is 0.17 μB per atom, changes by −0.14% when squeezed and by +0.10% when stretched, so d ln m/d ln V is 0.12.", "The remaining notes are on the crystal's structure and ground state.", "Without a U, the gap in r²SCAN of a compound with moments on an open d shell can be several times too narrow."]}, "run_times": {"this_property": ["r²SCAN relaxation in a fixed cell, 7 runs (26 atoms, 98 k-points, spin-polarised): from 62 s (2 steps) to 2.0 min (4 steps) on 16 vCPUs (Intel Xeon), summing to 9.7 min.", "r²SCAN single point with band energies, 3 runs (26 atoms, 98 k-points, bands at 108 k-points, spin-polarised): 53 s to 1.8 min each on 16 vCPUs, summing to 4.4 min.", "Together these used 3.8 vCPU-hours."]}}